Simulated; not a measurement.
{"property": "how strain changes a hop's barrier", "host": "β-Si3N4", "formula": "Si3N4", "defect": "an interstitial P", "symbol": "P_i", "method": "Plane-wave PAW DFT, in a supercell of 168 sites with one k-point away from Γ, Gaussian smearing of 0.01 eV and no symmetry, at 0 K and without vibrations, dispersion or spin–orbit coupling. The starts are the lowest form and the highest saddle of the lowest path for long-range travel that a search with elastic bands had found in r²SCAN, without strain and with an older build. r²SCAN relaxed the atoms to 0.005 eV/Å without strain, and to 0.01 at each strain of the series. The saddle, to twice those forces, came from a minimum-mode search that tested its curvature and order once but not its ends, and was mostly followed by relaxations across that mode and our own Newton steps along it. HSE06, PBEsol and DD-r²SCAN each moved the atoms again, without strain. Each method has its own lattice and elastic constants, and its cutoff's middle is 570 eV in r²SCAN, 510 eV in HSE06, 510 eV in PBEsol and 570 eV in DD-r²SCAN. DD-r²SCAN is a dielectric-dependent global hybrid on r²SCAN, whose 24.8% of exact exchange is the inverse of r²SCAN's optical permittivity. Each relaxed cell was searched for lower electronic states. A strained one starts from the unstrained structure and magnetic order, so another form may come lower under strain. Dipoles come from the stress less the perfect supercell's, averaged over the defect's own symmetry. Charged formation energies have Kumagai and Oba's correction, with r²SCAN's static permittivity and its slope in the strain. Their dipoles take the band edge's own slope, in place of the program's estimated offset. A barrier is a plain difference of energies.", "known_error": "This kind missed its check against measurements. The main methods missed five measured migration volumes, all small, by 93% of their mean size on average. Only one was in a host with a gap, germanium, where r²SCAN has the right sign but over twice the size. No saddle's anisotropy was checked. A migration volume can depend on the supercell's size, mostly in oxides and Ge. In r²SCAN a larger supercell changed 13 of 77 migration volumes by over 10% and 0.5 Å³, with a median of 19% among those. Ten of them were among the 32 in oxides, and two among the five in Ge.", "definitions": "Strain and stress are positive in tension. The conventional cell's a lies along x and its b in the plane of x and y, and tensors are listed as xx, yy, zz, yz, xz and xy. The elastic dipole is minus the formation energy's slope in the strain, with the atoms' chemical potentials fixed. The relaxation volume is that energy's slope in the pressure, where 1 Å³ is 6.24 meV/GPa. It's the crystal's change of volume at a fixed number of sites. An atom's listed neighbours are only its nearest, and may leave out bonds that are over about a tenth longer. A charged defect's values depend on where its electrons go, and have the Fermi level tied to the valence band's top unless they name the conduction band. Where a strain splits either edge, dipoles and slopes take its mean. The barrier is the saddle's energy over the lowest form's, which needn't lie beside it, and leaves out the defect's formation. The migration dipole is the saddle's less the mean over the lowest form's orientations, and a positive migration volume means that pressure raises the barrier. Under biaxial strain the crystal is a film on the named plane with a free face, and under uniaxial stress a bar along the named direction with free sides, both by linear elasticity. Slopes are for the printed orientation under each equivalent plane or direction. The series takes at each sign the one that lowers the energy most, as if the defect could turn, and does so for the form and the saddle separately, so it gives the easiest copy of this hop, which needn't be enough for long-range travel. The barrier's slopes hold only while a strain splits the lowest form's orientations by less than kT.", "notes": ["Another saddle on the path lay within 0.15 eV of this one, and could become the highest under strain.", "This charge needn't be the stable one at a given Fermi level.", "Without strain, one such path runs only along one line, or any equivalent one, and the search found none as low that spreads further.", "HSE06 has no value for the saddle, since an atom moved 0.44 Å from r²SCAN's structure.", "In r²SCAN the search for lower electronic states lowered the saddle by 0.06 eV, and the values are for that lower state.", "At a biaxial strain of -2% in r²SCAN, the saddle may have changed its form, as an atom moved 0.45 Å.", "At a uniaxial strain of -1% in r²SCAN, the saddle may have changed its form, as an atom moved 0.45 Å.", "At some strains the program doubted the state or energy of the saddle (lower_energy_magnetic_state)."], "host_crystal": {"space_group": "P6_3/m", "a_b_c_Å": {"r²SCAN": [7.605, 7.605, 2.906], "HSE06": [7.598, 7.598, 2.903], "PBEsol": [7.624, 7.624, 2.91], "DD-r²SCAN": [7.566, 7.566, 2.892]}, "volume_per_atom_Å3": {"r²SCAN": 10.4, "HSE06": 10.36, "PBEsol": 10.46, "DD-r²SCAN": 10.24}, "bulk_modulus_GPa": {"r²SCAN": 254, "HSE06": 257, "PBEsol": 241, "DD-r²SCAN": 269}, "elastic_constants_in_r²SCAN_GPa": {"C11": 436, "C12": 197, "C13": 113, "C33": 569, "C44": 109, "C66": 120}, "band_gap_eV": {"r²SCAN": 4.99, "HSE06": 5.78, "PBEsol": 4.18, "DD-r²SCAN": 7.01}, "gap_under_pressure_meV_per_GPa": {"r²SCAN": 14.4, "HSE06": 13.8, "PBEsol": 13.3, "DD-r²SCAN": 14.1}}, "lowest_form": {"charge": 1, "net_spin_μB": 0, "structure_in_r²SCAN": {"point_group_within_0.1_Å": "1", "in_words": "One P lies between the sites, with 2 N at 1.95 to 1.97 Å.", "nearest_atoms_Å": ["P 0.00 0.00 0.00", "N -1.84 -0.15 -0.63", "N -0.60 1.74 0.71"]}, "Bader_charges_and_volumes_in_r²SCAN": "P +0.44 e and 17.7 Å³; the perfect host's N -2.41 e and 15.9 Å³; the perfect host's Si +3.22 e and 3.1 Å³", "elastic_dipole_eV": {"r²SCAN": [12.6, 5.8, 4.5, -1.8, -2.1, 4.1], "HSE06": [12.1, 5.4, 4.0, -1.8, -2.1, 4.0], "PBEsol": [10.7, 4.2, 4.2, -1.6, -1.8, 3.8], "DD-r²SCAN": [13.0, 6.2, 3.9, -1.9, -2.3, 4.2]}, "relaxation_volume_Å3": {"r²SCAN": 4.9, "HSE06": 4.5, "PBEsol": 4.3, "DD-r²SCAN": 4.7}, "relaxation_volume_with_the_Fermi_level_at_the_conduction_band_Å3": {"r²SCAN": 7.2, "HSE06": 6.8, "PBEsol": 6.4, "DD-r²SCAN": 6.9}}, "saddle": {"charge": 1, "net_spin_μB": 0, "structure_in_r²SCAN": {"point_group_within_0.1_Å": "1", "in_words": "One P lies between the sites, with 1 N at 1.96 Å.", "nearest_atoms_Å": ["P 0.00 0.00 0.00", "N 1.92 -0.04 0.39"]}, "Bader_charges_and_volumes_in_r²SCAN": "P +0.28 e and 18.6 Å³", "elastic_dipole_eV": {"r²SCAN": [9.0, 10.3, 2.3, -0.7, -1.2, 3.5], "PBEsol": [5.5, 7.3, 1.3, -0.1, -0.3, 1.7], "DD-r²SCAN": [9.6, 11.0, 1.8, -0.8, -1.3, 3.7]}, "relaxation_volume_Å3": {"r²SCAN": 4.7, "PBEsol": 3.2, "DD-r²SCAN": 4.6}, "relaxation_volume_with_the_Fermi_level_at_the_conduction_band_Å3": {"r²SCAN": 7.0, "PBEsol": 5.3, "DD-r²SCAN": 6.8}}, "hop": {"largest_moves_between_its_ends": "P by (0.0, 0.0, -1.4) Å", "barrier_eV": {"r²SCAN": 0.21, "PBEsol": 0.28, "DD-r²SCAN": 0.25}, "migration_dipole_eV": {"r²SCAN": [-0.2, 1.2, -2.2, -0.7, -1.2, 3.5], "PBEsol": [-1.9, -0.1, -2.9, -0.1, -0.3, 1.7], "DD-r²SCAN": [0.0, 1.4, -2.1, -0.8, -1.3, 3.7]}, "migration_volume_Å3": {"r²SCAN": -0.2, "PBEsol": -1.0, "DD-r²SCAN": -0.1}, "slopes_of_the_barrier": {"meV_per_%_of_biaxial_strain": {"(0 0 1)": {"r²SCAN": -19, "PBEsol": 8, "DD-r²SCAN": -22}}, "meV_per_%_of_strain_under_uniaxial_stress": {"[1 0 0]": {"r²SCAN": 4, "PBEsol": 15, "DD-r²SCAN": 4}, "[1 1 0]": {"r²SCAN": -53, "PBEsol": -26, "DD-r²SCAN": -56}, "[0 1 0]": {"r²SCAN": 32, "PBEsol": 17, "DD-r²SCAN": 34}}}, "classical_rates_with_an_assumed_prefactor_of_1e13_per_s": {"at_400_°C": {"log10_of_hops_per_s": {"r²SCAN": 11.4, "PBEsol": 10.9, "DD-r²SCAN": 11.1}, "factor_at_1_GPa_of_pressure": {"r²SCAN": 1.0, "PBEsol": 1.1, "DD-r²SCAN": 1.0}, "range_of_the_methods_in_decades": 0.5}, "at_1000_°C": "A method's barrier is under 3 kT, so such a rate doesn't apply."}}, "agreement_of_the_methods": "Each of the defect's volumes and slopes has 3 to 4 methods. Of the 9 that aren't close to zero, they differ on the sign of 1 (the biaxial slope for the barrier on (0 0 1)), and their range is a median 50% of the largest size.", "series_in_r²SCAN": {"hydrostatic_pressure": {"volume_change_%": [-1.5, 0.0, 1.5], "pressure_GPa": [3.93, 0.0, -3.69], "lowest_form": {"mean_distance_from_P_to_its_2_nearest_N_Å": [1.964, 1.963, 1.962]}, "saddle": {"mean_distance_from_P_to_its_1_nearest_N_Å": [1.963, 1.958, 1.952]}, "barrier_eV": [0.205, 0.21, 0.216]}, "biaxial_strain_on_(0 0 1)": {"strain_%": [-2.0, -1.0, 0.0, 1.0, 2.0], "stress_GPa": [-12.22, -6.0, 0.0, 5.76, 11.26], "volume_change_per_unit_strain": 1.6, "lowest_form": {"mean_distance_from_P_to_its_2_nearest_N_Å": [1.951, 1.957, 1.963, 1.968, 1.973]}, "saddle": {"mean_distance_from_P_to_its_1_nearest_N_Å": [1.948, 1.957, 1.958, 1.958, 1.955]}, "barrier_eV": [0.278, 0.232, 0.21, 0.194, 0.182]}, "uniaxial_stress_along_[1 0 0]_unless_another_is_named": {"strain_%": [-1.0, 0.0, 1.0], "stress_GPa": [-3.38, 0.0, 3.43], "volume_change_per_unit_strain": 0.46, "lowest_form": {"direction": ["[0 1 0]", null, "[1 0 0]"], "mean_distance_from_P_to_its_2_nearest_N_Å": [1.965, 1.963, 1.958]}, "saddle": {"direction": ["[0 1 0]", null, "[1 1 0]"], "mean_distance_from_P_to_its_1_nearest_N_Å": [1.94, 1.958, 1.956]}, "barrier_eV": [0.275, 0.21, 0.207]}}, "run_times": ["r²SCAN relaxation and search for lower states of the perfect supercell, in the DFT code (168 atoms): 95 s on 8 vCPUs (AMD EPYC).", "r²SCAN relaxation and search for lower states, in the DFT code (169 atoms): 148 s on 8 vCPUs (AMD EPYC).", "r²SCAN relaxations and searches for lower states under strain of the perfect supercell, in the DFT code, 5 runs (168 atoms): 158 to 314 s each on 8 vCPUs (AMD EPYC).", "r²SCAN relaxations and searches for lower states under strain, in the DFT code (169 atoms): 1,200 s on 8 vCPUs (AMD EPYC).", "r²SCAN saddle search and search for lower states, in the DFT code (169 atoms): 2,479 s on 8 vCPUs (AMD EPYC).", "r²SCAN saddle searches and searches for lower states under strain, in the DFT code (169 atoms): 8,478 s on 8 vCPUs (AMD EPYC).", "HSE06 relaxation and search for lower states of the perfect supercell, in the DFT code (168 atoms): 25 s on one H200.", "HSE06 relaxation and search for lower states, in the DFT code (169 atoms): 26 s on one H200.", "HSE06 saddle search and search for lower states, in the DFT code (169 atoms): 286 s on one H200.", "PBEsol relaxation and search for lower states of the perfect supercell, in the DFT code (168 atoms): 61 s on 8 vCPUs (AMD EPYC).", "PBEsol relaxation and search for lower states, in the DFT code (169 atoms): 103 s on 8 vCPUs (AMD EPYC).", "PBEsol saddle search and search for lower states, in the DFT code (169 atoms): 484 s on 8 vCPUs (AMD EPYC).", "DD-r²SCAN relaxation and search for lower states of the perfect supercell, in the DFT code (168 atoms): 33 s on one H100.", "DD-r²SCAN relaxation and search for lower states, in the DFT code (169 atoms): 37 s on one H200.", "DD-r²SCAN saddle search and search for lower states, in the DFT code (169 atoms): 325 s on one H200."]}